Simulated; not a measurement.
{"formula": "La5InTe8", "space_group": "I-4", "property": "band gap under pressure", "method": {"name": "r²SCAN+rVV10, from cells of slightly less and more volume with the shape and atoms relaxed, at 0 K", "program": "dft", "known_error": "In our tests of r²SCAN on nine mostly stiff crystals without moments, the gap's dE/d ln V was on average 1.0 eV from the measured one and its dE/dP 7 meV per GPa, though a soft crystal's error per GPa can be many times that."}, "notes": ["The slopes leave out spin–orbit coupling, which can change them.", "The remaining notes are on the crystal's structure and ground state.", "Without spin–orbit coupling, a narrow gap in r²SCAN+rVV10 of a compound of Sb, Te, Hg or Tl can be too wide as well as too narrow."], "values": {"gap_slope_with_pressure_meV_per_GPa": -65.9, "gap_slope_with_log_volume_eV": 3.3, "least_direct_gap_slope_with_log_volume_eV": 2.3, "hydrostatic_bulk_modulus_GPa": 50.1}, "structure": {"cell": {"a": 9.718, "c": 9.682}, "sites": [["La", "2a", 0, 0, 0], ["La", "8g", 0.1297, 0.2473, 0.6214], ["In", "2c", 0, 0.5, 0.25], ["Te", "8g", 0.0753, 0.3223, 0.9421], ["Te", "8g", 0.0769, 0.1697, 0.2981]], "relaxed_in": "r²SCAN+rVV10", "starting_structure": "a guess, made by putting other elements into another crystal's structure, and relaxing or resizing it with learned potentials"}, "ground_state": {"method": "r²SCAN+rVV10", "program": "dft", "energy_above_hull_meV_per_atom": 20, "band_gap_eV": 0.88, "band_gap_with_spin_orbit_eV": 0.86, "magnetic_order": "none"}, "notes_on_the_results": {"notes": ["With 2% less and more volume (steps of 0.02 in ln V), and the shape and atoms relaxed, the pressure changes by +1.05 and −0.95 GPa, which is a bulk modulus of 50.1 GPa. Each 1% of volume changes a by 0.35% and c by 0.31%.", "The r²SCAN+rVV10 gap changes by −67 meV when squeezed and by +65 meV when stretched, so dE/d ln V is 3.30 eV and dE/dP is −65.9 meV per GPa.", "The least direct gap changes by −47 meV when squeezed and by +45 meV when stretched, so its dE/d ln V is 2.30 eV and its dE/dP is −45.9 meV per GPa."]}, "run_times": {"this_property": ["r²SCAN+rVV10 relaxation in a fixed cell, 5 runs (14 atoms, 96 k-points): from 17 s (1 step) to 34 s (3 steps) on 16 vCPUs (AMD EPYC), summing to 2.4 min.", "r²SCAN+rVV10 single point with band energies, 3 runs (14 atoms, 4×4×4 k-mesh, bands at 33 k-points): 19 to 21 s each on 16 vCPUs (AMD EPYC), summing to 61 s.", "Together these used 54 vCPU-minutes."]}}